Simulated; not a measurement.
{"formula": "Pt2Al3", "space_group": "P-3m1", "property": "relaxed structure and ground state", "method": {"name": "r²SCAN0", "program": "dft", "in_general": "The crystal is relaxed with density functional theory in a plane-wave PAW code, using r²SCAN0, a hybrid of r²SCAN with a quarter of exact exchange, with spin. DFT starts from a learned potential's guess (PET-MAD or PET-OMat) where that lies near the starting structure, and from the starting structure too where the guess goes far. A few collinear magnetic orders are tried wherever a moment survives, and the relaxation keeps the starting symmetry unless such an order lowers it. All this is at 0 K, for perfectly ordered crystals, without zero-point energy, spin–orbit coupling, a Hubbard U or long-range dispersion forces. Here r²SCAN relaxes each crystal first and searches its magnetic orders. r²SCAN0 then relaxes it again on a coarser k-mesh, and its energy is corrected to the usual mesh by the change that r²SCAN shows between the two. In HSE06, where we tested it, that leaves an error of about 2 meV per atom in an insulator, and up to 20 in a metal. Where both functionals give a crystal no moments and a gap of over 0.15 eV, and r²SCAN shows that the coarser mesh displaces its structure, that is corrected in the same way."}, "notes": ["r²SCAN0 began from r²SCAN's result, and ran on a coarser k-mesh. Its energy is corrected to the usual mesh by the change that r²SCAN shows between the two, which in a metal leaves it uncertain by 5 to 20 meV per atom."], "caution": "Some of these results are doubtful; see the notes after them.", "values": {"volume_Å3_per_atom": 15.71, "density_g_per_cm3": 9.96, "band_gap_eV": 0.0, "magnetic_order": "none"}, "structure": {"cell": {"a": 4.204, "c": 5.13}, "sites": [["Pt", "2d", "1/3", "2/3", 0.1627], ["Al", "1a", 0, 0, 0], ["Al", "2d", "1/3", "2/3", 0.6472]], "relaxed_in": "r²SCAN0", "starting_structure": "a calculated one from the Materials Project", "before_relaxation": {"space_group": "P-3m1", "cell": {"a": 4.207, "c": 5.189}, "sites": [["Pt", "2d", "1/3", "2/3", 0.1661], ["Al", "1a", 0, 0, 0], ["Al", "2d", "1/3", "2/3", 0.6468]]}}, "notes_on_the_results": {"notes": ["Relaxed Pt₂Al₃: space group P-3m1, 5 atoms in the primitive cell, 15.71 Å³ per atom, 9.96 g/cm³", "Neighbours: Pt has 8 Al at 2.49 to 2.64 Å and 3 Pt at 2.95 Å. Al1 has 6 Pt at 2.57 Å and 6 Al at 3.03 Å. Al2 has 5 Pt (1 at 2.49, 3 at 2.62 and 1 at 2.64 Å) and 6 Al (3 at 2.86 and 3 at 3.03 Å).", "Formation energy: −1.297 eV per atom, from fcc Pt (space group Fm-3m; taken without spin, since in our test a weakly magnetic state that lay 0.09 eV per atom lower on a coarse k-mesh couldn't be kept through a relaxation) and fcc Al (space group Fm-3m).", "Magnetism: no moments. No lower state with moments came from a search in r²SCAN, or from a start with high spins in r²SCAN0.", "r²SCAN had relaxed the crystal to 15.94 Å³ per atom.", "Band gap (r²SCAN0): none, so it is a metal."], "on_the_method": {"caveats": ["Formation energy: −1.297 eV per atom, from fcc Pt (space group Fm-3m; taken without spin, since in our test a weakly magnetic state that lay 0.09 eV per atom lower on a coarse k-mesh couldn't be kept through a relaxation) and fcc Al (space group Fm-3m)."]}}, "run_times": {"this_calculation": ["r²SCAN single point, 7 runs (5 atoms): from 3 s (144 k-points) to 7 s (525 k-points, spin-polarised, light settings) on 4 vCPUs (AMD EPYC), summing to 39 s.", "r²SCAN relaxation (5 atoms, 525 k-points, 5 steps): 9 s on 4 vCPUs (AMD EPYC).", "r²SCAN relaxation (5 atoms, 1,152 k-points, 4 steps): 4 s on 16 vCPUs (AMD EPYC).", "r²SCAN0 single point, 3 runs (5 atoms, 144 k-points): from 12 s to 4.7 min (spin-polarised) on 16 vCPUs, summing to 5.4 min.", "r²SCAN0 relaxation (5 atoms, 144 k-points, 5 steps): 82 s on 16 vCPUs (AMD EPYC).", "Together these used 1.9 vCPU-hours."]}}